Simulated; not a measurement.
{"material": "amorphous As₄₂Se₅₈", "family": "infrared chalcogenide glasses", "design": {"base": "As", "second": "Se", "second_percent": 58, "third": null, "third_percent": 0, "fourth": null, "fourth_percent": 0}, "nominal_atomic_percent": {"As": 42.0, "Se": 58.0}, "method": "One cell of this glass, which learned potentials quenched from the melt and DFT then relaxed. One cell's values scatter about the glass's. The melts were cooled under a load, which was chosen to bring six trial glasses near their measured densities. So fast a quench leaves more disorder than a real glass has, and the composition may really crystallise or unmix. VASP then calculated the cells in r²SCAN+rVV10 at one k-point, without spin. A cell counts as relaxed if no force is over 0.15 eV/Å. A learned potential proposes how the ions follow a strain or a field, and directions in which it slides are pinned. That can leave one cell's modulus a fifth too high. The moduli are Voigt's averages, an upper bound. Neighbours are counted within 0.4 Å of the sum of their covalent radii but not across four-membered rings, and their means are over the atoms. The mean bond length averages each kind of bond's median. The formation energy is from the elements' crystals and molecules, whose runs had their own cutoff and k-meshes, with no correction. The electrons' responses are plain r²SCAN's. The spectrum is of independent electrons on a finer mesh, with the empty bands raised by HSE06's shift. Tauc's line is fitted where α is 100,000 to 400,000 per cm. The index is at 1550 nm, from that spectrum alone. The index leaves out the defects' absorption, below the Tauc gap or under 0.25 eV in r²SCAN. A nearly gapless cell's index can be a fifth from the others'.", "check_against_measurements": {"summary": "Against measurements on chalcogenide films and glasses, this method's mean error, and its root-mean-square error in a change, were: density 3% low and 4% (32 cases, and 1 with no value); Young's modulus 14% low and 20% (32 cases); index 7% high and 11% (18 cases); dielectric constant κ 4% high and 24% (8 cases, and 2 with no value); Tauc gap 22% low and 29% (27 cases). Over amorphous materials of all sorts, they were 1% high and 2% for 50 bond lengths, and 1% high and 13% for 53 coordination numbers. Between like materials the Tauc gap did no better than predicting no change. There were too few cases to judge dielectric constant κ. No formation energy or thermal conductivity was compared.", "properties": {"density": {"bar": "met", "least_change_taken_as_resolved": "10%"}, "Young's modulus": {"bar": "missed, with an error in a change of 20%, against a bar of 13% and 44% for predicting no change", "least_change_taken_as_resolved": "22%"}, "refractive index": {"bar": "missed, with an error in a change of 11%, against a bar of 3.5% and 22% for predicting no change", "least_change_taken_as_resolved": "13%"}, "mean bond length": {"bar": "missed, with an error in a change of 2.7% among films, against a bar of 2% and 22% for predicting no change", "least_change_taken_as_resolved": "4%"}, "mean coordination number": {"bar": "missed, with an error in a change of 13% (15% among films), against a bar of 10% and 69% for predicting no change", "least_change_taken_as_resolved": "17%"}}, "failed": {"Tauc gap, between like materials": "an error in a change of 29%, against a bar of 9% and 24% for predicting no change"}}, "atoms_in_the_cell": {"As": 42, "Se": 58}, "density_g_per_cm3": 4.422, "youngs_modulus_gpa": 16.227, "mean_coordination": 2.42, "mean_bond_length_angstrom": 2.434, "formation_energy_ev_per_atom": -0.033, "bulk_modulus_gpa": 13.68, "shear_modulus_gpa": 6.23, "failures": [], "structure_from_the_learned_potential": {"cubic_cell_side_angstrom": 14.227, "positions_angstrom": {"As": [[6.899, 9.222, 2.232], [4.462, 3.958, 12.047], [12.88, 3.229, 4.547], [13.538, 6.277, 11.089], [5.125, 3.749, 5.249], [1.036, 0.394, 1.229], [13.488, 7.496, 0.424], [9.368, 4.379, 4.221], [10.615, 11.491, 6.398], [7.434, 8.274, 9.991], [0.93, 10.301, 5.154], [1.977, 8.603, 12.124], [6.348, 1.147, 10.493], [7.757, 12.851, 8.237], [3.96, 13.319, 13.406], [4.773, 6.866, 7.186], [9.063, 12.068, 1.626], [5.337, 12.048, 2.031], [9.556, 6.936, 10.286], [12.162, 10.579, 0.922], [10.981, 8.98, 10.528], [9.888, 0.533, 9.648], [8.044, 6.856, 13.658], [9.765, 1.384, 1.995], [5.482, 3.794, 8.695], [1.064, 11.913, 10.528], [7.253, 7.025, 5.012], [7.672, 10.119, 5.663], [2.061, 8.116, 5.356], [4.283, 6.621, 2.994], [12.461, 3.051, 9.019], [12.849, 7.93, 4.013], [7.566, 2.944, 13.683], [12.412, 12.495, 7.828], [0.62, 12.235, 13.001], [10.211, 1.597, 6.455], [12.165, 13.983, 13.638], [2.85, 3.586, 1.169], [1.249, 1.623, 7.262], [10.546, 10.498, 2.876], [4.723, 0.274, 4.718], [3.053, 13.015, 5.939]], "Se": [[5.193, 6.051, 9.433], [2.752, 11.49, 4.122], [1.627, 6.67, 10.681], [8.307, 10.103, 0.386], [14.157, 4.012, 10.398], [10.948, 11.863, 13.475], [4.57, 12.914, 11.097], [13.816, 1.007, 8.912], [11.219, 12.727, 9.924], [8.296, 14.141, 11.348], [11.269, 8.454, 0.194], [0.247, 3.621, 6.336], [3.34, 2.224, 4.698], [4.279, 14.205, 2.379], [0.318, 9.357, 3.005], [2.271, 5.814, 1.946], [6.56, 5.065, 0.091], [2.631, 13.694, 10.034], [6.257, 11.235, 7.256], [8.469, 7.537, 2.973], [2.68, 10.196, 10.425], [11.226, 4.507, 5.783], [11.11, 2.205, 10.862], [11.826, 8.561, 8.305], [6.47, 7.94, 12.135], [1.103, 0.451, 13.048], [2.601, 11.397, 14.051], [11.983, 0.998, 4.979], [3.711, 2.805, 10.016], [7.412, 3.305, 10.073], [12.934, 6.093, 2.522], [13.313, 5.48, 13.395], [8.4, 2.311, 5.028], [8.9, 10.205, 10.246], [2.908, 8.325, 7.614], [0.924, 14.13, 5.572], [9.506, 5.581, 12.221], [6.201, 0.382, 8.063], [5.681, 8.923, 4.897], [10.26, 5.617, 8.593], [5.694, 4.643, 3.044], [10.511, 3.691, 2.214], [2.296, 3.866, 13.046], [6.088, 12.36, 13.975], [13.974, 9.258, 12.379], [7.425, 1.738, 1.548], [9.135, 13.467, 6.154], [0.617, 2.745, 1.646], [7.332, 12.467, 3.324], [11.857, 11.864, 4.396], [5.162, 7.923, 1.098], [13.371, 10.361, 8.411], [5.378, 2.03, 13.242], [10.536, 1.507, 13.95], [8.596, 8.13, 6.714], [12.967, 13.841, 1.665], [3.4, 5.126, 6.224], [14.165, 7.114, 5.912]]}}, "structure_relaxed_by_dft": {"cubic_cell_side_angstrom": 14.263, "positions_angstrom": {"As": [[6.886, 9.233, 2.225], [4.257, 3.839, 11.997], [13.233, 2.918, 4.944], [13.627, 5.997, 11.122], [5.156, 3.914, 5.173], [0.874, 0.32, 1.802], [13.497, 7.566, 0.215], [10.518, 5.041, 3.575], [10.392, 11.392, 6.394], [7.298, 8.351, 9.686], [0.971, 10.407, 5.259], [1.974, 8.398, 12.219], [6.26, 1.027, 10.308], [7.443, 12.743, 8.153], [4.367, 13.268, 12.972], [4.972, 6.919, 7.286], [9.138, 12.014, 1.558], [5.657, 12.327, 1.73], [9.456, 7.083, 10.125], [12.209, 10.504, 1.119], [10.832, 9.179, 10.447], [9.92, 0.607, 9.516], [7.858, 7.052, 13.442], [9.677, 1.551, 2.193], [5.436, 3.758, 8.629], [0.906, 11.898, 11.184], [7.304, 6.837, 4.911], [7.427, 10.078, 5.573], [2.139, 8.234, 5.574], [3.946, 6.767, 2.729], [12.614, 2.759, 9.17], [12.854, 7.905, 4.51], [7.518, 3.182, 13.676], [12.225, 12.472, 7.71], [1.183, 11.877, 13.712], [10.072, 2.897, 6.58], [12.148, 14.132, 13.921], [2.812, 3.488, 1.072], [1.382, 1.393, 7.45], [10.497, 10.484, 2.959], [4.756, 0.276, 4.592], [2.968, 13.135, 5.788]], "Se": [[5.278, 5.957, 9.541], [2.72, 11.551, 4.02], [1.742, 6.394, 10.874], [8.166, 10.119, 0.341], [14.255, 3.701, 10.635], [11.363, 11.839, 13.517], [4.684, 12.518, 10.695], [14.0, 0.75, 9.127], [11.116, 12.765, 9.82], [8.276, 14.17, 11.115], [11.236, 8.453, 0.278], [0.476, 3.506, 6.782], [3.414, 2.255, 4.807], [4.244, 14.245, 2.272], [0.203, 9.225, 3.267], [2.266, 5.863, 1.221], [6.356, 5.26, 14.101], [2.554, 13.484, 10.279], [5.941, 11.058, 7.17], [8.433, 7.451, 2.834], [2.178, 10.023, 10.434], [11.705, 4.67, 5.783], [11.199, 2.025, 10.989], [11.967, 8.612, 8.399], [6.384, 8.272, 11.904], [1.286, 0.027, 13.702], [3.501, 11.233, 13.983], [11.73, 1.221, 5.757], [3.672, 2.677, 9.909], [7.337, 3.177, 10.004], [12.897, 6.02, 3.026], [13.265, 5.401, 13.456], [8.655, 3.279, 4.783], [8.787, 10.295, 9.775], [3.113, 8.376, 7.791], [0.826, 0.035, 5.498], [9.249, 5.7, 12.009], [6.098, 0.434, 7.879], [5.589, 8.617, 4.801], [10.448, 5.772, 8.576], [5.499, 4.914, 2.962], [11.185, 3.47, 1.941], [2.163, 3.242, 13.03], [6.572, 13.19, 13.899], [13.907, 8.901, 12.477], [7.476, 2.372, 1.721], [8.955, 13.351, 6.367], [0.58, 2.74, 1.713], [7.504, 12.763, 3.22], [11.601, 12.056, 4.429], [5.093, 8.103, 0.983], [13.411, 10.505, 8.442], [5.393, 2.09, 13.269], [9.999, 0.97, 14.124], [8.605, 8.154, 6.531], [12.739, 14.027, 1.985], [3.496, 5.292, 6.248], [0.083, 7.166, 6.295]]}}, "run_times": ["melt and quench on a learned NEP in LAMMPS, and an anneal on PET-MAD-S 1.6, 6 runs (100 atoms): 888 to 1,124 s each on 4 vCPUs (AMD EPYC).", "r²SCAN+rVV10 relaxation in VASP, 6 runs (100 atoms): 421 to 1,411 s each on 16 vCPUs (AMD EPYC, Intel Xeon).", "r²SCAN response to a field in VASP, 3 runs (100 atoms): 1,342 to 3,246 s each on 16 vCPUs (AMD EPYC).", "r²SCAN+rVV10 force constants in VASP, 3 runs (100 atoms): 529 to 800 s each on 16 vCPUs (AMD EPYC).", "r²SCAN+rVV10 elastic constants in VASP, 6 runs (100 atoms): 658 to 984 s each on 16 vCPUs (AMD EPYC, Intel Xeon).", "HSE06 levels in VASP, 4 runs (100 atoms): 150 to 220 s each on 16 vCPUs (AMD EPYC).", "r²SCAN optical spectrum in VASP, 4 runs (100 atoms): 362 to 926 s each on 16 vCPUs (AMD EPYC, Intel Xeon).", "r²SCAN response to a field in VASP, with no result: 5,145 s on 16 vCPUs (AMD EPYC)."]}